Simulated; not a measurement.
{"molecule": "Ir(NMe2)2", "what": "How bis(dimethylamido)iridium ionises, takes up an electron and breaks into ions, in the gas", "formula": "C4H12IrN2", "ligands": {"NMe2": "dimethylamido"}, "about": "Each species is calculated as one molecule in vacuum, in its lowest form found. Molecules are chosen to fill series, and some have never been made.", "series": ["The ions of M(NMe2)2, in the gas", "The ions of IrX2, in the gas", "The ions of Ir(NMe2)ₙ, in the gas", "Ions by the loss of NMe2 from M(NMe2)2, in the gas", "Ions by the loss of X from IrX2, in the gas", "Ions by the loss of NMe2 from Ir(NMe2)ₙ, in the gas"], "method": {"program": "PySCF 2.15.1, with density fitting. Our own code converges most of its orbitals, by direct minimisation, moves the atoms, and does some of its sums in a faster order.", "structures": "Relaxed in ωB97X-D3(BJ) and def2-TZVP (def2-SVP on C and H past 12 atoms), with core potentials beyond Kr, and with diffuse s and p functions for an anion. Differences of its forces gave the harmonic vibrations. Hirshfeld's charges and spins rest on spherical, spin-restricted Hartree–Fock atoms in their ground configurations, with fractional fillings.", "search": "A neutral's shapes, conformers and spins were searched with the learned potential OrbMol-v2, and then with DFT. Each ion was relaxed in its likely spins, first in def2-SVP, from the neutral's structure, from forms that the potential proposed and, with up to 8 atoms, from stretched and bent ones. NMe2⁺ also started with a hydrogen moved on to the radical's N, O or S. An ion is given in the lowest form that any start reached, even if its bonds changed. Other isomers weren't searched for, and may lie lower.", "energies": "Differences of single points on those structures, with all electrons and scalar relativity (X2C), in x2c-TZVPPall with diffuse s, p and d functions (on H, x2c-TZVPall with a diffuse s). Each electronic state is the lowest found in ωB97X-D3(BJ), and the other methods start from it. Open shells are unrestricted, and so is a singlet where that was found to lower it. The main method is ωB97M-V, whose VV10 term is added after convergence, and B2GP-PLYP is a double hybrid. Each species has the spin that is lowest in ωB97M-V, unless all three other functionals put another lower. PBE0, and r²SCAN more so, tend to spread a hole or an extra electron too widely, which makes such ions too stable. An anion counts only if it holds its electron, in ωB97M-V and at its own structure, since the energy of one that doesn't depends on the basis.", "CCSD(T)": "On BHandHLYP's determinant of the same state, in x2c-QZVPPall with diffuse s to f functions (on H, x2c-TZVPPall with diffuse s and p). The empty orbitals are cut to the natural ones with fillings over about 10⁻⁴, and MP2 adds the rest. The valence is correlated, with the outer core of groups 1 to 12 and the filled d shell of groups 13 and 14. It isn't extrapolated to a complete basis.", "shared_terms": "Every method's value includes the same spin–orbit shift, from two-component X2C with Boettger's screening, in a split-valence basis, with 30% exact and 70% non-collinear Slater exchange, whose spin part is scaled where a transition metal's spin would otherwise change. In tests that scaling itself lowered a state by up to 0.14 eV (2% of an ionisation energy), and which states had it isn't recorded. The shift can also miss much of a degenerate level's lowering, which matters most in small radicals of heavy metals. Adiabatic values and thresholds are for 0 K, with the same unscaled zero-point energies. Vertical ones have none. An affinity is positive where the anion lies below the neutral.", "neutrals_whose_search_was_refined_in_PBE0-D3(BJ)_in_dft": ["NMe2"]}, "checks_against_measurements": ["On 24 measured vertical ionisation energies of transition metals' compounds (d⁰ and d¹⁰ halides and oxides, metallocenes and two carbonyls), ωB97M-V is off by a mean of 0.22 eV (2.3%), which passes the limit of 5% that was set beforehand, as do its trends. It had no case like this one, so this counts as unchecked.", "On 23 measured adiabatic ionisation energies of transition metals' compounds (small oxides, carbonyls, Cp compounds and three monofluorides), ωB97M-V is off by a mean of 0.22 eV (2.9%), which passes the limit of 5% that was set beforehand, as do its trends. It had no case like this one, so this counts as unchecked.", "On 36 measured adiabatic electron affinities of transition metals' compounds (mostly oxides and carbonyls, with only two halides), ωB97M-V is off by a mean of 0.20 eV (9.8%), which passes the limit of 12% that was set beforehand, as do its trends. It had no case like this one, so this counts as unchecked.", "On 14 measured vertical detachment energies (two thirds of them of metal halides' closed-shell anions), ωB97M-V is off by a mean of 0.13 eV (2.7%), but that is too few to judge. It gave no value for 1 more. Its mean signed error is -2.0%, and its largest is 0.22 eV. Its differences between related molecules are 17% off, and 5 of the 5 that are clearly not zero have the right sign. The other methods' mean errors are PBE0-D3(BJ) 11.1% on 14, r²SCAN-D4 15.0% on 14, B2GP-PLYP-D3(BJ) 5.4% on 14, CCSD(T) 1.2% on 14.", "On 16 measured thresholds of dissociative ionisation (of halomethanes, three hydrides and three carbonyls), ωB97M-V is off by a mean of 0.25 eV (2.1%), which passes the limit of 3% that was set beforehand, as do its trends. It had no case like this one, so this counts as unchecked.", "Vertical affinities and the other thresholds have no check of their own."], "check_of_the_search": "120 of these molecules, of up to 25 atoms, were drawn at random and calculated again from other starts, with twice the search. Of 63 main-group ones, 59 kept their ionisation energies and adiabatic affinity within 0.05 eV (about 0.5% of an ionisation energy), and in 1 a value changed by over 0.2 eV or only one search found the ion. Of 57 with a transition metal, 54 kept their ionisation energies and adiabatic affinity within 0.05 eV (about 0.5% of an ionisation energy), and in none a value changed by over 0.2 eV or only one search found the ion.", "check_in_a_second_code": "Psi4 1.11 repeated ωB97M-V's single points for 56 small molecules drawn at random, from its own first guess and with no search for the electronic state. Of 99 adiabatic ionisation energies and affinities, 88 agree within 0.02 eV (about 0.2% of an ionisation energy, or 1% of an affinity), and 9 differ by over 0.1 eV. In 8 of those Psi4's total energies are the higher, as they would be if it stopped in a higher state. The median difference is 0.3 meV. ", "doubts": ["Some of these results are doubtful; see the notes after them."], "ionisation": {"vertical_ionisation_energy": {"eV": {"ωB97M-V": 7.37, "PBE0-D3(BJ)": 7.15, "r²SCAN-D4": 7.12, "B2GP-PLYP-D3(BJ)": 7.63, "CCSD(T)": 7.48}, "agreement": "They agree on its sign, and span 0.51 eV (7% of ωB97M-V's).", "of_which_eV": {"spin–orbit": -0.07}}, "adiabatic_ionisation_energy": {"eV": {"ωB97M-V": 7.13, "PBE0-D3(BJ)": 6.97, "r²SCAN-D4": 6.93, "B2GP-PLYP-D3(BJ)": 7.15, "CCSD(T)": 7.22}, "agreement": "They agree on its sign, and span 0.29 eV (4% of ωB97M-V's).", "of_which_eV": {"zero-point": -0.01, "spin–orbit": 0.07}}, "the_ion's_relaxation_from_the_neutral's_structure_in_ωB97M-V_eV": -0.37, "the_orbital_that_is_emptied_in_ωB97M-V": {"percent_on": {"Ir 5d": 100}, "rms_radius_Å": 1.0, "without_that_electron_it_is_a": "triplet"}}, "attachment": {"vertical_electron_affinity": {"eV": {"ωB97M-V": 0.94, "PBE0-D3(BJ)": 0.91, "r²SCAN-D4": 0.86, "B2GP-PLYP-D3(BJ)": 1.04, "CCSD(T)": 1.12}, "agreement": "They agree on its sign, and span 0.26 eV (28% of ωB97M-V's).", "of_which_eV": {"spin–orbit": -0.21}}, "adiabatic_electron_affinity": {"eV": {"ωB97M-V": 1.04, "PBE0-D3(BJ)": 1.0, "r²SCAN-D4": 0.96, "B2GP-PLYP-D3(BJ)": 1.12, "CCSD(T)": 1.22}, "agreement": "They agree on its sign, and span 0.26 eV (25% of ωB97M-V's).", "of_which_eV": {"zero-point": 0.08, "spin–orbit": -0.19}}, "anion's_vertical_detachment_energy": {"eV": {"ωB97M-V": 1.01, "PBE0-D3(BJ)": 0.97, "r²SCAN-D4": 0.91, "B2GP-PLYP-D3(BJ)": 1.09, "CCSD(T)": 1.18}, "agreement": "They agree on its sign, and span 0.27 eV (27% of ωB97M-V's).", "of_which_eV": {"spin–orbit": -0.19}}, "the_ion's_relaxation_from_the_neutral's_structure_in_ωB97M-V_eV": 0.0, "the_extra_electron's_orbital_in_the_relaxed_anion_in_ωB97M-V": {"percent_on": {"Ir 5d": 83, "Ir 6s": 13}, "rms_radius_Å": 1.4, "without_that_electron_it_is_a": "doublet"}}, "breaking": {"a_threshold_is": "The least energy that an electron has to bring, for two parts at rest in their lowest forms. An ion can appear later than that, since no barrier or rate of breaking is calculated, and attachment happens only at the molecule's resonances, which aren't calculated either. A negative threshold means that the step gives out energy. To break a bond into neutrals or an ion pair, an electron usually has to excite the molecule first, which can take several eV more than the energy given. Only the breaks that are listed were calculated, and another, such as one within a ligand or the loss of H2 or HX, may need less.", "breaks": [{"parts": [{"species": "Ir(NMe2)", "name": "(dimethylamido)iridium", "spins": {"Ir(NMe2)": "triplet", "Ir(NMe2)⁺": "doublet", "Ir(NMe2)⁻": "doublet"}, "in_ωB97M-V_eV": {"adiabatic ionisation energy": 7.28, "adiabatic electron affinity": 0.82}}, {"species": "NMe2", "name": "dimethylaminyl radical", "spins": {"NMe2": "doublet", "NMe2⁺": "singlet", "NMe2⁻": "singlet"}, "in_ωB97M-V_eV": {"adiabatic ionisation energy, to NMe2⁺ (rearranged)": 5.76, "adiabatic electron affinity": 0.47}, "notes": ["NMe2⁺ has 1 stretched or broken C–H bond (1.97 Å) and 1 new N–H contact at a bonding distance (1.02 Å).", "In the search's def2-SVP, the lowest form with the neutral's bonds is a triplet 3.2 eV higher, which may not be a minimum."]}], "thresholds": [{"bond dissociation energy at 0 K": "Ir(NMe2)2 → Ir(NMe2) + NMe2", "eV": {"ωB97M-V": 3.29, "PBE0-D3(BJ)": 3.37, "r²SCAN-D4": 3.43, "B2GP-PLYP-D3(BJ)": 3.53, "CCSD(T)": 3.61}, "agreement": "They agree on its sign, and span 0.32 eV (10% of ωB97M-V's).", "of_which_eV": {"zero-point": -0.16, "spin–orbit": -0.07}}, {"dissociative ionisation": "e⁻ + Ir(NMe2)2 → Ir(NMe2)⁺ + NMe2 + 2 e⁻", "eV": {"ωB97M-V": 10.57, "PBE0-D3(BJ)": 10.61, "r²SCAN-D4": 10.65, "B2GP-PLYP-D3(BJ)": 10.69, "CCSD(T)": 10.8}, "agreement": "They agree on its sign, and span 0.23 eV (2% of ωB97M-V's).", "of_which_eV": {"zero-point": -0.15, "spin–orbit": -0.08}, "dissociation_energy_of_Ir(NMe2)2⁺_into_these_in_ωB97M-V_eV": 3.44}, {"dissociative ionisation": "e⁻ + Ir(NMe2)2 → Ir(NMe2) + NMe2⁺ (rearranged) + 2 e⁻", "eV": {"ωB97M-V": 9.05, "PBE0-D3(BJ)": 9.25, "r²SCAN-D4": 9.42, "B2GP-PLYP-D3(BJ)": 9.26, "CCSD(T)": 9.34}, "agreement": "They agree on its sign, and span 0.37 eV (4% of ωB97M-V's).", "of_which_eV": {"zero-point": -0.01, "spin–orbit": -0.07}, "dissociation_energy_of_Ir(NMe2)2⁺_into_these_in_ωB97M-V_eV": 1.92}, {"dissociative attachment": "e⁻ + Ir(NMe2)2 → Ir(NMe2)⁻ + NMe2", "eV": {"ωB97M-V": 2.47, "PBE0-D3(BJ)": 2.52, "r²SCAN-D4": 2.54, "B2GP-PLYP-D3(BJ)": 2.78, "CCSD(T)": 2.58}, "agreement": "They agree on its sign, and span 0.31 eV (13% of ωB97M-V's).", "of_which_eV": {"zero-point": -0.2, "spin–orbit": -0.03}, "dissociation_energy_of_Ir(NMe2)2⁻_into_these_in_ωB97M-V_eV": 3.51}, {"dissociative attachment": "e⁻ + Ir(NMe2)2 → Ir(NMe2) + NMe2⁻", "eV": {"ωB97M-V": 2.82, "PBE0-D3(BJ)": 2.97, "r²SCAN-D4": 3.03, "B2GP-PLYP-D3(BJ)": 3.07, "CCSD(T)": 3.09}, "agreement": "They agree on its sign, and span 0.27 eV (10% of ωB97M-V's).", "of_which_eV": {"zero-point": -0.24, "spin–orbit": -0.07}, "dissociation_energy_of_Ir(NMe2)2⁻_into_these_in_ωB97M-V_eV": 3.86}, {"ion pair": "e⁻ + Ir(NMe2)2 → Ir(NMe2)⁻ + NMe2⁺ (rearranged) + e⁻", "eV": {"ωB97M-V": 8.22, "PBE0-D3(BJ)": 8.41, "r²SCAN-D4": 8.54, "B2GP-PLYP-D3(BJ)": 8.51, "CCSD(T)": 8.31}, "agreement": "They agree on its sign, and span 0.32 eV (4% of ωB97M-V's).", "of_which_eV": {"zero-point": -0.05, "spin–orbit": -0.03}}]}], "notes": ["In ωB97M-V the lowest dissociative ionisation here is e⁻ + Ir(NMe2)2 → Ir(NMe2) + NMe2⁺ (rearranged) + 2 e⁻, at 9.05 eV. It's the lowest in the other methods too.", "Of the thresholds given, the lowest whose ion keeps its own bonds is e⁻ + Ir(NMe2)2 → Ir(NMe2)⁺ + NMe2 + 2 e⁻, at 10.57 eV.", "In ωB97M-V the lowest dissociative attachment here is e⁻ + Ir(NMe2)2 → Ir(NMe2)⁻ + NMe2, at 2.47 eV. It's the lowest in the other methods too."]}, "structures": [{"species": "Ir(NMe2)2", "spin": "doublet", "⟨S²⟩_in_ωB97M-V": 0.75, "spins_relaxed": ["doublet", "quartet"], "starts_relaxed": {"by the learned potential": 38, "by DFT": 2}, "in_ωB97X-D3(BJ)": {"parts": [{"part": "Ir", "count": 1, "Hirshfeld_charge_e": 0.08, "Hirshfeld_spin": 0.98}, {"part": "NMe2", "count": 2, "distances_Å": {"Ir–N": 1.881}, "Hirshfeld_charge_e": -0.04, "Hirshfeld_spin": 0.01}], "angles_degrees": {"N–Ir–N": [178]}, "zero_point_energy_eV": 4.503, "atoms_Å": "Ir 0.000 0.000 0.000; C -1.444 1.264 2.250; N -1.437 0.276 1.182; C -2.668 -0.499 1.172; H -1.555 0.778 3.237; H -2.285 1.971 2.124; H -0.505 1.837 2.247; H -3.544 0.158 1.015; H -2.810 -1.028 2.133; H -2.644 -1.244 0.364; C 1.497 -1.370 -2.149; N 1.464 -0.328 -1.134; C 2.725 0.397 -1.081; H 1.676 -0.937 -3.150; H 2.306 -2.095 -1.944; H 0.541 -1.912 -2.171; H 2.686 1.175 -0.306; H 3.563 -0.286 -0.851; H 2.940 0.881 -2.051"}}, {"species": "Ir(NMe2)2⁺", "spin": "triplet", "⟨S²⟩_in_ωB97M-V": 2.02, "spins_relaxed": ["singlet", "triplet", "quintet"], "electronic_energies_of_other_low_spins_over_this_one_eV": {"singlet": {"ωB97M-V": 0.06, "PBE0-D3(BJ)": 0.09, "r²SCAN-D4": 0.09, "B2GP-PLYP-D3(BJ)": 0.22, "note": "This is a mixture of spins (⟨S²⟩ is 0.97 in ωB97M-V), so the pure singlet's gap may differ much. It's probably about twice as large."}}, "starts_relaxed": {"by the learned potential": 64, "by DFT": 7}, "in_ωB97X-D3(BJ)": {"parts": [{"part": "Ir", "count": 1, "Hirshfeld_charge_e": 0.47, "Hirshfeld_spin": 1.38}, {"part": "NMe2", "count": 2, "distances_Å": {"Ir–N": 1.854}, "Hirshfeld_charge_e": 0.26, "Hirshfeld_spin": 0.31}], "angles_degrees": {"N–Ir–N": [133]}, "zero_point_energy_eV": 4.498, "atoms_Å": "Ir 0.000 0.000 0.000; C 1.388 0.140 -2.546; N 1.010 0.830 -1.315; C 1.812 2.018 -1.034; H 0.782 -0.767 -2.680; H 2.458 -0.126 -2.531; H 1.205 0.811 -3.401; H 1.512 2.467 -0.076; H 2.885 1.767 -1.006; H 1.645 2.758 -1.834; C 0.569 -2.617 1.122; N 0.411 -1.185 1.365; C 0.993 -0.734 2.627; H 1.631 -2.907 1.168; H 0.152 -2.889 0.141; H 0.019 -3.173 1.899; H 0.459 -1.221 3.459; H 2.059 -1.008 2.685; H 0.883 0.355 2.733"}}, {"species": "Ir(NMe2)2⁻", "spin": "singlet", "spins_relaxed": ["singlet", "triplet"], "electronic_energies_of_other_low_spins_over_this_one_eV": {"triplet": {"ωB97M-V": 0.33, "PBE0-D3(BJ)": 0.46, "r²SCAN-D4": 0.53, "B2GP-PLYP-D3(BJ)": 0.65}}, "starts_relaxed": {"by the learned potential": 44, "by DFT": 5}, "in_ωB97X-D3(BJ)": {"parts": [{"part": "Ir", "count": 1, "Hirshfeld_charge_e": -0.31}, {"part": "NMe2", "count": 2, "distances_Å": {"Ir–N": 1.9}, "Hirshfeld_charge_e": -0.35}], "angles_degrees": {"N–Ir–N": [179]}, "zero_point_energy_eV": 4.426, "atoms_Å": "Ir 0.000 0.000 0.000; C -1.498 1.321 2.205; N -1.470 0.315 1.163; C -2.724 -0.409 1.125; H -1.665 0.868 3.208; H -2.317 2.057 2.042; H -0.542 1.863 2.223; H -3.584 0.270 0.927; H -2.932 -0.920 2.092; H -2.691 -1.168 0.331; C 1.482 -1.292 -2.233; N 1.461 -0.299 -1.177; C 2.708 0.438 -1.152; H 1.625 -0.824 -3.233; H 2.313 -2.020 -2.095; H 0.533 -1.845 -2.241; H 2.680 1.186 -0.347; H 3.578 -0.234 -0.979; H 2.893 0.964 -2.115"}}], "notes_on_the_results": {"doubts": ["The singlet of Ir(NMe2)2⁺ lies too close to its triplet to be sure of its spin.", "The quartet of Ir(NMe2)⁺ lies too close to its doublet to be sure of its spin.", "In the reference determinant of CCSD(T), Ir(NMe2)⁺ is a mixture of spins (⟨S²⟩ is 0.97, against 0.75 for a pure doublet), which makes CCSD(T) less sure.", "In the reference determinant of B2GP-PLYP-D3(BJ), Ir(NMe2)⁻ is a mixture of spins (⟨S²⟩ is 1.08, against 0.75 for a pure doublet), which makes B2GP-PLYP-D3(BJ) less sure.", "In ωB97M-V, Ir(NMe2)2⁺ at the neutral's structure is a mixture of spins (⟨S²⟩ is 2.27, against 2.00 for a pure triplet), and no energy is corrected for that."]}, "run_times": ["search over shapes, conformers and spins, with the learned potential OrbMol-v2, 2 runs (10 to 19 atoms): 29 to 64 s each on 4 vCPUs (AMD EPYC).", "ωB97X-D3(BJ) relaxations of a neutral species, with its vibrations, and its single points in four functionals and with spin–orbit coupling, and its ions at that structure, its Hartree–Fock orbitals and its dipole in small fields, in PySCF (19 atoms): 3,799 s on 8 vCPUs (Intel Xeon).", "CCSD(T) in a quadruple-zeta basis, in PySCF, 6 runs (19 atoms): 1,447 to 16,489 s each on 32 vCPUs (AMD EPYC, Intel Xeon).", "search over the ions' shapes, conformers and spins, with the learned potential OrbMol-v2, 3 runs (9 to 19 atoms): 26 to 121 s each on 4 vCPUs (AMD EPYC).", "ωB97X-D3(BJ) relaxations of a cation, with its vibrations, and its single points in four functionals and with spin–orbit coupling, in PySCF (19 atoms): 1,944 s on 8 vCPUs (AMD EPYC).", "ωB97X-D3(BJ) relaxations of an anion, with its vibrations, and its single points in four functionals and with spin–orbit coupling, in PySCF (19 atoms): 2,942 s on 8 vCPUs (AMD EPYC).", "ωB97X-D3(BJ) relaxations of a neutral species, with its vibrations, and its single points in four functionals and with spin–orbit coupling, and its ions at that structure, its Hartree–Fock orbitals and its dipole in small fields, in PySCF, 2 runs (9 to 10 atoms): 333 to 2,336 s each on 4 vCPUs (AMD EPYC).", "CCSD(T) in a quadruple-zeta basis, in PySCF, 6 runs (10 atoms): 663 to 1,048 s each on 16 vCPUs (AMD EPYC).", "ωB97X-D3(BJ) relaxations of a cation, with its vibrations, and its single points in four functionals and with spin–orbit coupling, in PySCF, 2 runs (9 to 10 atoms): 185 to 1,179 s each on 4 vCPUs (AMD EPYC, Intel Xeon).", "ωB97X-D3(BJ) relaxations of an anion, with its vibrations, and its single points in four functionals and with spin–orbit coupling, in PySCF, 2 runs (9 to 10 atoms): 236 to 1,835 s each on 4 vCPUs (AMD EPYC).", "CCSD(T) in a quadruple-zeta basis, in PySCF, 3 runs (9 atoms): 47 to 250 s each on 4 vCPUs (AMD EPYC, Intel Xeon)."]}